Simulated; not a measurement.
{"formula": "Na2CuAuTe2", "space_group": "P-6m2", "property": "orbital make-up of the electronic states", "method": {"name": "r²SCAN+rVV10, with Löwdin's projections of the states", "program": "our DFT code", "known_error": "In our tests on 61 crystals, our DFT code and VASP agreed within 0.05 eV on a centre and 1 point on a share nine times in ten, but another choice of orbitals often changes a share by 10 to 60% of itself, and typically moves a centre by 0.1 eV, or by 0.3 for an early metal's d and 0.7 for a metal's p."}, "notes": ["Our DFT code projects the states on free atoms' orbitals, made orthogonal by Löwdin's method, and our own script averages over energy, so counts and shares are approximate.", "A shell's centre is the mean energy of the middle 80% of its filled states, over all its element's atoms, and its marks are the means around their 10% and 90% points. Its count includes its share of the bonds, so a formally empty shell has one too.", "Energies are from the Fermi level, and states are counted down to −12 eV, or −17 for Te 5s and Te 5p. A shell may have gaps between its marks, so its centre is a mean and needn't be a level. Weight in a distant band can pull a mark far out, and the centre too.", "Densities of states are of both spins, and are converged to about 5%, except beside narrow peaks and in dips. Those at the Fermi level are averaged over about 0.1 eV, so beside a steep edge they take in its tail.", "The rest of the states lies in shells that aren't named, such as most elements' outer s, or in no orbital, as between the atoms. Most metals' empty p shells aren't projected on, so their neighbours' counts and shares take in part of that weight.", "These states are calculated without spin–orbit coupling, which would split Au 5d and Te 5p.", "The remaining notes are on the crystal's structure and ground state.", "The ground state's two gaps alone don't show whether spin–orbit coupling has inverted the bands.", "r²SCAN+rVV10 puts Cu's and Ag's filled d levels too high, so such a compound's gap is typically 0.6 to 1.1 eV too narrow, and can close."], "values": {"filled_shells": {"Cu 3d": {"electrons_per_atom": 9.9, "centre_eV": -2.68, "lower_mark_eV": -3.8, "upper_mark_eV": -1.8}, "Au 5d": {"electrons_per_atom": 9.7, "centre_eV": -4.95, "lower_mark_eV": -6.4, "upper_mark_eV": -3.1}, "Te 5s": {"electrons_per_atom": 1.8, "centre_eV": -12.17, "lower_mark_eV": -12.8, "upper_mark_eV": -8.6}, "Te 5p": {"electrons_per_atom": 4.9, "centre_eV": -3.51, "lower_mark_eV": -6.2, "upper_mark_eV": -1.4}}, "states_at_the_fermi_level_per_eV_per_atom": 0.01, "mean_states_per_eV_per_atom_in_ranges_from_the_fermi_level": {"−1.5 to 0 eV": 0.23, "−0.3 to 0 eV": 0.032, "0 to 0.3 eV": 0.004, "0 to 1.5 eV": 0.058}, "shares_at_the_fermi_level_percent": {"Te 5p": 65, "Au 5d": 25, "Cu 3d": 2, "the rest": 8}, "states_at_the_fermi_level_per_eV_per_atom_of_its_element": {"Cu 3d": 0.001, "Au 5d": 0.015, "Te 5s": 0.0, "Te 5p": 0.02}}, "structure": {"cell": {"a": 4.543, "c": 8.291}, "sites": [["Na", "2g", 0, 0, 0.2481], ["Cu", "1c", "1/3", "2/3", 0], ["Au", "1f", "2/3", "1/3", 0.5], ["Te", "1d", "1/3", "2/3", 0.5], ["Te", "1e", "2/3", "1/3", 0]], "relaxed_in": "r²SCAN+rVV10", "starting_structure": "a calculated one from the Open Quantum Materials Database"}, "ground_state": {"method": "r²SCAN+rVV10", "program": "our DFT code", "energy_above_hull_meV_per_atom": 51, "magnetic_order": "none"}, "notes_on_the_results": {"notes": ["Within 1.5 eV of the Fermi level the density of states, per eV and atom and averaged over about 0.1 eV, is highest (1.22) at −1.45 eV. It stays above half of that from −2.93 to −1.32 eV, which reaches beyond those 1.5 eV. Within 1.5 eV of the Fermi level it is lowest (0.004) at +0.10 eV."]}, "run_times": {"this_property": ["Our DFT code, r²SCAN+rVV10 single point with density of states (6 atoms, 405 k-points, 2,312-point k-mesh for the density of states): 22 s on 16 vCPUs (Intel Xeon)."]}}